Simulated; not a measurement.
{"formula": "Bi2Ge3O9", "space_group": "P6_3/m", "property": "point defect", "of": {"defect": "Sb on Ge's site"}, "method": {"name": "r²SCAN supercell at one k-point, searched from several starting structures in PBEsol, relaxed in VASP, given its energies by single points in our DFT code, corrected for its size, and set against HSE06's band edges", "program": "VASP 6.6.1 for the supercells' structures, with our DFT code for their energies, our DFT code for the band edges and the permittivity, and pydefect 0.10.1 for the correction", "known_error": "Twenty donors' levels were 0.15 eV from measured ones on average, but the seven deeper than 0.1 eV were 0.4 off and the worst 1.4; formation energies were 0.5 eV off for Schottky and Frenkel pairs, nearly all in halides, and a like calculation of neutral oxygen vacancies was 0.8 eV off. All those tests but the oxygen vacancies' had VASP's energies for the supercells, and not our DFT code's. The cells weren't relaxed again in our DFT code, which would usually change the energies only slightly. A capture's relaxation and emission peak are more sensitive to that."}, "notes": ["Charges from +1 to −1 were calculated, in a supercell of 84 atoms whose images lie 9.9 Å apart. There, at one mean-value k-point, away from Γ, VASP relaxed ten defect structures with PBEsol, and then, with r²SCAN, the best at each charge that the defect held. A relaxation stops, often at its first step in the second functional, once it is predicted to gain under 4 meV more in the first or 8 meV in the second, and that gain is counted. One that runs out of steps may have up to 50 meV left. The size correction (after Kumagai and Oba) uses a static permittivity of 8.5 to 11.9 by axis.", "Only the nearest neighbours are listed, so longer bonds may be left out. In such a compound of Bi, HSE06's gap may be too wide as well as too narrow, and the levels' depths err with it. The edges' error also passes into the formation energies of charged states, and of those with a shallow or localised carrier.", "The remaining notes are on the crystal's structure and ground state.", "With spin–orbit coupling a gap in r²SCAN is usually too narrow, so it needn't be nearer the real one than the gap without."], "values": {"host_band_gap_eV": 4.53, "stable_charges": [1, -1], "transition_levels": [{"charges": "+1/-1", "above_valence_band_eV": 2.43, "below_conduction_band_eV": 2.1}], "formation_energy_with_fermi_level_at_valence_band_top_eV": {"+1": -0.89, "0": 1.79, "-1": 3.97}, "formation_energy_with_fermi_level_in_mid_gap_eV": 1.37, "growth_for_these_energies": {"favours_the_defect": "most", "chemical_potentials_from_elements_at_0_K_eV": {"Sb": -0.42, "Ge": -1.33}, "in_equilibrium_with": ["the phases into which the crystal would decompose, in its place", "solid Bi₄Ge₃O₁₂ from the Materials Project", "solid Sb₂O₃ from the Materials Project", "solid BiSbO₄ from the Materials Project"]}, "capture_of_a_carrier": {"charge_before": 0, "captures": "electron", "zero_phonon_line_eV": 2.35, "relaxation_energy_eV": 1.32, "mean_phonon_energy_meV": 52, "huang_rhys_factor": 25.5, "classical_barrier_to_nonradiative_capture_eV": 0.2, "emission_peak_if_radiative_eV": 1.03, "emission_width_at_300_K_eV": 0.7}}, "structure": {"cell": {"a": 7.001, "c": 9.904}, "sites": [["Bi", "4f", "1/3", "2/3", 0.0265], ["Ge", "6h", 0.2915, 0.0745, 0.25], ["O", "6h", 0.0662, 0.7999, 0.25], ["O", "12i", 0.0787, 0.6507, 0.603]], "relaxed_in": "r²SCAN", "starting_structure": "a measured one from the Crystallography Open Database"}, "ground_state": {"method": "r²SCAN", "program": "our DFT code", "energy_above_hull_meV_per_atom": 21, "magnetic_order": "none"}, "notes_on_the_results": {"notes": ["Aligned by the mean electrostatic potential, HSE06's valence-band top lies 0.55 eV below r²SCAN's, and its conduction-band bottom 0.29 eV above r²SCAN's, whose gap is 3.69 eV with the supercell's settings. These values leave out spin–orbit coupling, which narrows the ground state's gap by 0.15 eV. Unless it is said below, a deep level stays put while those edges move, so its depth changes by that edge's shift.", "The formation energies and levels are from single points in our DFT code with r²SCAN, at the same k-point, on the structures that VASP relaxed: the perfect cell's and the defect's at charges of +1, 0 and −1. The elements' energies are our DFT code's too, as the chemical potentials are. The structures, the spins, the orbitals that decide which states count and the relaxation that follows a capture are VASP's. So are r²SCAN's own gap and band edges above.", "The level (+1/−1) takes more than one electron at once (negative U), and there the charge 0 lies 0.25 eV higher.", "At a charge of +1, it has 5 O at 1.87 to 2.11 Å, where Ge had 4 O at 1.73 to 1.78 Å, and lies 0.5 Å off the site, and 2 O atoms have moved 1.0 to 1.1 Å off their sites. At a charge of −1, it has 3 O at 1.97 to 2.04 Å, where Ge had 4 O at 1.73 to 1.78 Å, and lies 0.5 Å off the site, and 2 O atoms have moved 1.4 to 1.6 Å away from the defect's site.", "These energies put the crystal 21 meV per atom above its competing phases of other formulas, which is within the functional's error, so it is taken as level with them, which narrows the chemical potentials' range or fixes them.", "At a charge of 0 the defect can capture an electron from the conduction-band bottom, which frees 2.35 eV. The atoms then move, by 4.4 amu^½ Å in mass-weighted distance, and give 1.32 eV to phonons, so the emission peaks at 1.03 eV. Of that relaxation, 0.31 eV is the correction for the cell's size, mostly for the ions' polarisation beyond it. The motion and its forces are only those within the cell. By the forces that set off that motion, the phonons' mean energy is 52 meV, and so the Huang–Rhys factor is 25. That makes the band 0.62 eV wide at half its height in the cold, and 0.70 eV at 300 K. The two states' parabolas cross 0.20 eV up, which is the classical barrier to capture without light. Any error in HSE06's gap passes into these energies. This capture is at the level (0/−1), 2.18 eV above the valence-band top and 2.35 eV below the conduction-band bottom. That isn't among the levels above, since the state at a charge of 0 misses being stable by 0.25 eV where it comes nearest. In that state, with one unpaired electron and 71% of the atoms' spin on one Sb and two O, it has 4 O at 1.92 to 2.14 Å, where Ge had 4 O at 1.73 to 1.78 Å, and lies 0.5 Å off the site, and one O atom has moved 1.3 Å away from the defect's site. Stiff modes rule the phonons' mean energy, so the Huang–Rhys factor is a lower bound. In our tests in GaN, this method's emission peaks were 0.15 to 0.9 eV too low.", "O₂ is taken as no richer than at 1000 K and 1 bar, and all else is at 0 K. With the Fermi level less than 0.89 eV above the valence-band top, or less than 0.56 eV below the conduction-band bottom, its energy is below zero, so it would form until it had pushed the Fermi level back.", "The remaining notes are on the crystal's structure and ground state.", "Without spin–orbit coupling, a wide gap in r²SCAN of an oxide of Bi is typically within about 10% of the measured edge of absorption."]}, "run_times": {"this_property": ["Our DFT code, r²SCAN single point, 6 runs: from 14 s (28 atoms, 48 k-points) to 64 s (84 atoms, 1 k-point, spin-polarised) on 4 vCPUs, summing to 3.0 min.", "Our DFT code, HSE06 single point (28 atoms, 18 k-points): 51 s on 16 vCPUs (AMD EPYC).", "Our DFT code, r²SCAN single point with band energies (28 atoms, 48 k-points, bands at 4 k-points): 9 s on 4 vCPUs (Intel Xeon 6975P-C).", "Our DFT code, r²SCAN DFPT Γ-point phonons, permittivity and Born charges with their ground state (28 atoms, 48 k-points, 48-point k-mesh for the density and further k-points of its own for the field's response): 2.8 min on 4 vCPUs (AMD EPYC 9R05).", "pydefect, finite-size charge corrections, 11 runs: 2 to 3 s each on 4 vCPUs, summing to 28 s.", "Its runs, timed or not, include those on the perfect crystal, and any on an element, but not those behind its hull of competing phases."]}}